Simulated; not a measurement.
{"material": "amorphous La₀.₈Mg₀.₂O₁.₀₂N₀.₂₅ on GaN", "family": "amorphous insulators on GaN and silicon carbide", "design": {"channel": "GaN", "host": "La", "guest": "Mg", "share": 0.2, "nitrogen": 0.2}, "what": "one periodic stack of partly crystallised La₀.₈Mg₀.₂O₁.₀₂N₀.₂₅ and GaN(0001), with two interfaces", "formula": "Ga120La36Mg9H18N134O51", "method": "Quenched from the melt with the learned potential PET-MAD, and partly relaxed in r²SCAN with the channel's inner planes held. The barriers use this stack's line-up, HSE06 edges for the channel, and dielectric-dependent PBE0 edges for the vibrating glass. The channel is two mirrored halves, whose backs are capped with hydrogen and face each other across a gap.", "check_against_measurements": {"summary": "Barriers for holes were compared with 18 photoemission values from three groups, mostly of simple oxides on GaN. A change of insulator within one group's values was 0.63 eV off, against 1.03 eV for predicting no change, but among the metal oxides alone it was hardly better than predicting no change. Barriers for electrons failed the same check (1.6 eV off, no better than no change), and oxynitrides, the interface's own dipole and the other properties are unchecked.", "properties": {"barrier for holes": {"bar": "missed, with an error in a change of 0.63 eV, where 0.5 was allowed and predicting no change gives 1.03", "least_change_taken_as_resolved": "0.65 eV"}}, "failed": {"barrier for electrons": "an error in a change of 1.63 eV, against a bar of 0.50 and 1.60 for predicting no change"}}, "known_limit": "Against 12 measured cases on GaN and SiC, ten of this method's conduction edges were within about 0.8 eV, as often high as low. MgO's was about 3 eV too low, and that of an oxide of Al and Ti 1.5 eV too high. So a change in the barrier for electrons between insulators was no better than predicting none.", "caveats": ["By our own rule, a cell is partly crystallised if its cations' strongest Bragg peak is over half a perfect crystal's. Glassy ones have 0.15 to 0.4 of it, and some lie between.", "The hybrid's gaps of these glasses can miss those of real films by about 2 eV either way. Silica's is 9.9 eV against a measured 8.9 (Afanas'ev and Stesmans, 2000), and MgO's barriers on GaN are 2.3 eV for holes and 0.1 for electrons, against a measured 1.2 and 2.8 (Supardan and colleagues, 2019)."], "against_photoemission": "This very pair wasn't compared. In the check's La₂O₃ on GaN, the barrier for holes is 0.97 eV below one group's measured value. Nitrogen moves the valence edge, and this design may miss by another amount.", "quench_ps": 13.8, "partly_crystallised": true, "strongest_bragg_peak_of_the_cations": 0.516, "barriers_ev": {"electrons": 1.276, "holes": -0.977}, "r2scan_gap_at_one_k_point_ev": 0.889, "largest_force_left_ev_angstrom": 0.137, "structure_from_learned_potential": {"lattice_angstrom": [[9.567, 5.524, 0.0], [-9.567, 5.524, 0.0], [0.0, 0.0, 49.521]], "sites_fractional": [["Ga", 0.0044, 0.4988, 0.5584], ["Ga", 0.1621, 0.8361, 0.5692], ["Ga", 0.9995, 0.994, 0.569], ["Ga", 0.1954, 0.3388, 0.5642], ["Ga", 0.326, 0.6672, 0.5674], ["Ga", 0.3571, 0.1844, 0.5705], ["Ga", 0.4871, 0.4894, 0.5651], ["Ga", 0.6623, 0.8349, 0.56], ["Ga", 0.5035, 0.0278, 0.5685], ["Ga", 0.6584, 0.3171, 0.5669], ["Ga", 0.8251, 0.6572, 0.571], ["Ga", 0.8436, 0.1713, 0.5655], ["N", 0.165, 0.6732, 0.5529], ["N", 0.3276, 0.0013, 0.5549], ["N", 0.1693, 0.1596, 0.555], ["N", 0.3386, 0.5127, 0.5511], ["N", 0.4962, 0.8432, 0.5571], ["N", 0.5101, 0.3409, 0.5513], ["N", 0.6601, 0.6636, 0.5554], ["N", 0.8357, 0.999, 0.5541], ["N", 0.6787, 0.1664, 0.5516], ["N", 0.8304, 0.4911, 0.5551], ["N", 0.9902, 0.8247, 0.5551], ["N", 0.0171, 0.3359, 0.5538], ["Ga", 0.1685, 0.6703, 0.5133], ["Ga", 0.3319, 0.0005, 0.5152], ["Ga", 0.1674, 0.1641, 0.5149], ["Ga", 0.3341, 0.5017, 0.5127], ["Ga", 0.4975, 0.8352, 0.5144], ["Ga", 0.5001, 0.3329, 0.5131], ["Ga", 0.6662, 0.6641, 0.5142], ["Ga", 0.836, 0.0014, 0.5137], ["Ga", 0.6674, 0.1665, 0.5133], ["Ga", 0.8301, 0.4988, 0.5142], ["Ga", 0.999, 0.832, 0.5154], ["Ga", 0.002, 0.3318, 0.5131], ["N", 0.0, 0.5, 0.5012], ["N", 0.1667, 0.8333, 0.5012], ["N", 0.0, 0.0, 0.5012], ["N", 0.1667, 0.3333, 0.5012], ["N", 0.3333, 0.6667, 0.5012], ["N", 0.3333, 0.1667, 0.5012], ["N", 0.5, 0.5, 0.5012], ["N", 0.6667, 0.8333, 0.5012], ["N", 0.5, 0.0, 0.5012], ["N", 0.6667, 0.3333, 0.5012], ["N", 0.8333, 0.6667, 0.5012], ["N", 0.8333, 0.1667, 0.5012], ["Ga", 0.0, 0.5, 0.4617], ["Ga", 0.1667, 0.8333, 0.4617], ["Ga", 0.0, 0.0, 0.4617], ["Ga", 0.1667, 0.3333, 0.4617], ["Ga", 0.3333, 0.6667, 0.4617], ["Ga", 0.3333, 0.1667, 0.4617], ["Ga", 0.5, 0.5, 0.4617], ["Ga", 0.6667, 0.8333, 0.4617], ["Ga", 0.5, 0.0, 0.4617], ["Ga", 0.6667, 0.3333, 0.4617], ["Ga", 0.8333, 0.6667, 0.4617], ["Ga", 0.8333, 0.1667, 0.4617], ["N", 0.1667, 0.6667, 0.4488], ["N", 0.3333, 1.0, 0.4488], ["N", 0.1667, 0.1667, 0.4488], ["N", 0.3333, 0.5, 0.4488], ["N", 0.5, 0.8333, 0.4488], ["N", 0.5, 0.3333, 0.4488], ["N", 0.6667, 0.6667, 0.4488], ["N", 0.8333, 1.0, 0.4488], ["N", 0.6667, 0.1667, 0.4488], ["N", 0.8333, 0.5, 0.4488], ["N", 0.0, 0.8333, 0.4488], ["N", 1.0, 0.3333, 0.4488], ["Ga", 0.1667, 0.6667, 0.4092], ["Ga", 0.3333, 1.0, 0.4092], ["Ga", 0.1667, 0.1667, 0.4092], ["Ga", 0.3333, 0.5, 0.4092], ["Ga", 0.5, 0.8333, 0.4092], ["Ga", 0.5, 0.3333, 0.4092], ["Ga", 0.6667, 0.6667, 0.4092], ["Ga", 0.8333, 1.0, 0.4092], ["Ga", 0.6667, 0.1667, 0.4092], ["Ga", 0.8333, 0.5, 0.4092], ["Ga", 0.0, 0.8333, 0.4092], ["Ga", 1.0, 0.3333, 0.4092], ["N", 0.0, 0.5, 0.3963], ["N", 0.1667, 0.8333, 0.3963], ["N", 0.0, 0.0, 0.3963], ["N", 0.1667, 0.3333, 0.3963], ["N", 0.3333, 0.6667, 0.3963], ["N", 0.3333, 0.1667, 0.3963], ["N", 0.5, 0.5, 0.3963], ["N", 0.6667, 0.8333, 0.3963], ["N", 0.5, 0.0, 0.3963], ["N", 0.6667, 0.3333, 0.3963], ["N", 0.8333, 0.6667, 0.3963], ["N", 0.8333, 0.1667, 0.3963], ["Ga", 0.0, 0.5, 0.3568], ["Ga", 0.1667, 0.8333, 0.3568], ["Ga", 0.0, 0.0, 0.3568], ["Ga", 0.1667, 0.3333, 0.3568], ["Ga", 0.3333, 0.6667, 0.3568], ["Ga", 0.3333, 0.1667, 0.3568], ["Ga", 0.5, 0.5, 0.3568], ["Ga", 0.6667, 0.8333, 0.3568], ["Ga", 0.5, 0.0, 0.3568], ["Ga", 0.6667, 0.3333, 0.3568], ["Ga", 0.8333, 0.6667, 0.3568], ["Ga", 0.8333, 0.1667, 0.3568], ["N", 0.1667, 0.6667, 0.3439], ["N", 0.3333, 1.0, 0.3439], ["N", 0.1667, 0.1667, 0.3439], ["N", 0.3333, 0.5, 0.3439], ["N", 0.5, 0.8333, 0.3439], ["N", 0.5, 0.3333, 0.3439], ["N", 0.6667, 0.6667, 0.3439], ["N", 0.8333, 1.0, 0.3439], ["N", 0.6667, 0.1667, 0.3439], ["N", 0.8333, 0.5, 0.3439], ["N", 0.0, 0.8333, 0.3439], ["N", 1.0, 0.3333, 0.3439], ["H", 0.3333, 1.0, 0.3233], ["H", 0.1667, 0.1667, 0.3233], ["H", 0.3333, 0.5, 0.3233], ["H", 0.5, 0.8333, 0.3233], ["H", 0.6667, 0.6667, 0.3233], ["H", 0.6667, 0.1667, 0.3233], ["H", 0.8333, 0.5, 0.3233], ["H", 0.0, 0.8333, 0.3233], ["H", 1.0, 0.3333, 0.3233], ["Ga", 0.9949, 0.4919, 0.9985], ["Ga", 0.1681, 0.8238, 0.9974], ["Ga", 0.0017, 0.0002, 0.9982], ["Ga", 0.1666, 0.3308, 0.0004], ["Ga", 0.3524, 0.6697, 0.0001], ["Ga", 0.333, 0.1595, 0.9995], ["Ga", 0.5029, 0.5006, 0.0066], ["Ga", 0.6694, 0.8534, 0.9991], ["Ga", 0.5192, 0.0042, 0.0003], ["Ga", 0.6704, 0.3355, 1.0], ["Ga", 0.83, 0.6751, 0.9953], ["Ga", 0.8095, 0.1448, 0.0052], ["N", 0.1712, 0.6562, 0.0106], ["N", 0.3392, 0.9941, 0.0107], ["N", 0.169, 0.1649, 0.0123], ["N", 0.3325, 0.4957, 0.0135], ["N", 0.5008, 0.8345, 0.0152], ["N", 0.5002, 0.3315, 0.0125], ["N", 0.6646, 0.6752, 0.012], ["N", 0.8409, 0.996, 0.0155], ["N", 0.663, 0.1744, 0.0164], ["N", 0.8356, 0.5075, 0.0111], ["N", 0.004, 0.833, 0.0107], ["N", 0.9909, 0.3216, 0.0115], ["Ga", 0.1673, 0.6656, 0.0514], ["Ga", 0.334, 0.9982, 0.0515], ["Ga", 0.1661, 0.1654, 0.0521], ["Ga", 0.332, 0.4998, 0.0535], ["Ga", 0.5003, 0.8335, 0.0536], ["Ga", 0.5, 0.3311, 0.0531], ["Ga", 0.6694, 0.6704, 0.0524], ["Ga", 0.8348, 0.9984, 0.0538], ["Ga", 0.6653, 0.1675, 0.0546], ["Ga", 0.834, 0.5019, 0.0514], ["Ga", 0.0005, 0.8333, 0.051], ["Ga", 0.9989, 0.3325, 0.0522], ["N", 0.0, 0.5, 0.0654], ["N", 0.1667, 0.8333, 0.0654], ["N", 0.0, 0.0, 0.0654], ["N", 0.1667, 0.3333, 0.0654], ["N", 0.3333, 0.6667, 0.0654], ["N", 0.3333, 0.1667, 0.0654], ["N", 0.5, 0.5, 0.0654], ["N", 0.6667, 0.8333, 0.0654], ["N", 0.5, 0.0, 0.0654], ["N", 0.6667, 0.3333, 0.0654], ["N", 0.8333, 0.6667, 0.0654], ["N", 0.8333, 0.1667, 0.0654], ["Ga", 0.0, 0.5, 0.1049], ["Ga", 0.1667, 0.8333, 0.1049], ["Ga", 0.0, 0.0, 0.1049], ["Ga", 0.1667, 0.3333, 0.1049], ["Ga", 0.3333, 0.6667, 0.1049], ["Ga", 0.3333, 0.1667, 0.1049], ["Ga", 0.5, 0.5, 0.1049], ["Ga", 0.6667, 0.8333, 0.1049], ["Ga", 0.5, 0.0, 0.1049], ["Ga", 0.6667, 0.3333, 0.1049], ["Ga", 0.8333, 0.6667, 0.1049], ["Ga", 0.8333, 0.1667, 0.1049], ["N", 0.1667, 0.6667, 0.1178], ["N", 0.3333, 1.0, 0.1178], ["N", 0.1667, 0.1667, 0.1178], ["N", 0.3333, 0.5, 0.1178], ["N", 0.5, 0.8333, 0.1178], ["N", 0.5, 0.3333, 0.1178], ["N", 0.6667, 0.6667, 0.1178], ["N", 0.8333, 1.0, 0.1178], ["N", 0.6667, 0.1667, 0.1178], ["N", 0.8333, 0.5, 0.1178], ["N", 0.0, 0.8333, 0.1178], ["N", 1.0, 0.3333, 0.1178], ["Ga", 0.1667, 0.6667, 0.1573], ["Ga", 0.3333, 1.0, 0.1573], ["Ga", 0.1667, 0.1667, 0.1573], ["Ga", 0.3333, 0.5, 0.1573], ["Ga", 0.5, 0.8333, 0.1573], ["Ga", 0.5, 0.3333, 0.1573], ["Ga", 0.6667, 0.6667, 0.1573], ["Ga", 0.8333, 1.0, 0.1573], ["Ga", 0.6667, 0.1667, 0.1573], ["Ga", 0.8333, 0.5, 0.1573], ["Ga", 0.0, 0.8333, 0.1573], ["Ga", 1.0, 0.3333, 0.1573], ["N", 0.0, 0.5, 0.1703], ["N", 0.1667, 0.8333, 0.1703], ["N", 0.0, 0.0, 0.1703], ["N", 0.1667, 0.3333, 0.1703], ["N", 0.3333, 0.6667, 0.1703], ["N", 0.3333, 0.1667, 0.1703], ["N", 0.5, 0.5, 0.1703], ["N", 0.6667, 0.8333, 0.1703], ["N", 0.5, 0.0, 0.1703], ["N", 0.6667, 0.3333, 0.1703], ["N", 0.8333, 0.6667, 0.1703], ["N", 0.8333, 0.1667, 0.1703], ["Ga", 0.0, 0.5, 0.2098], ["Ga", 0.1667, 0.8333, 0.2098], ["Ga", 0.0, 0.0, 0.2098], ["Ga", 0.1667, 0.3333, 0.2098], ["Ga", 0.3333, 0.6667, 0.2098], ["Ga", 0.3333, 0.1667, 0.2098], ["Ga", 0.5, 0.5, 0.2098], ["Ga", 0.6667, 0.8333, 0.2098], ["Ga", 0.5, 0.0, 0.2098], ["Ga", 0.6667, 0.3333, 0.2098], ["Ga", 0.8333, 0.6667, 0.2098], ["Ga", 0.8333, 0.1667, 0.2098], ["N", 0.1667, 0.6667, 0.2227], ["N", 0.3333, 1.0, 0.2227], ["N", 0.1667, 0.1667, 0.2227], ["N", 0.3333, 0.5, 0.2227], ["N", 0.5, 0.8333, 0.2227], ["N", 0.5, 0.3333, 0.2227], ["N", 0.6667, 0.6667, 0.2227], ["N", 0.8333, 1.0, 0.2227], ["N", 0.6667, 0.1667, 0.2227], ["N", 0.8333, 0.5, 0.2227], ["N", 0.0, 0.8333, 0.2227], ["N", 1.0, 0.3333, 0.2227], ["H", 0.3333, 1.0, 0.2433], ["H", 0.1667, 0.1667, 0.2433], ["H", 0.3333, 0.5, 0.2433], ["H", 0.5, 0.8333, 0.2433], ["H", 0.6667, 0.6667, 0.2433], ["H", 0.6667, 0.1667, 0.2433], ["H", 0.8333, 0.5, 0.2433], ["H", 0.0, 0.8333, 0.2433], ["H", 1.0, 0.3333, 0.2433], ["La", 0.6171, 0.924, 0.6933], ["O", 0.0752, 0.156, 0.7665], ["O", 0.1762, 0.4918, 0.7493], ["O", 0.9916, 0.9946, 0.6062], ["O", 0.2397, 0.1877, 0.9109], ["La", 0.5453, 0.5461, 0.6939], ["La", 0.5005, 0.1139, 0.8741], ["N", 0.788, 0.6778, 0.9586], ["O", 0.543, 0.3522, 0.8578], ["O", 0.169, 0.448, 0.6529], ["O", 0.3295, 0.1567, 0.9624], ["O", 0.5199, 0.1098, 0.8215], ["La", 0.6041, 0.1227, 0.7532], ["O", 0.1417, 0.979, 0.7151], ["O", 0.0945, 0.1096, 0.858], ["Mg", 0.5055, 0.2544, 0.9416], ["La", 0.7719, 0.3582, 0.6957], ["O", 0.1429, 0.9638, 0.8087], ["O", 0.4294, 0.6834, 0.9641], ["O", 0.8723, 0.7925, 0.7505], ["O", 0.9875, 0.8911, 0.9034], ["O", 0.9764, 0.7749, 0.6537], ["Mg", 0.8672, 0.8564, 0.9368], ["Mg", 0.1061, 0.945, 0.6305], ["N", 0.4898, 0.6319, 0.8607], ["La", 0.7712, 0.8027, 0.6376], ["O", 0.5946, 0.8918, 0.6412], ["Mg", 0.0572, 0.0923, 0.896], ["O", 0.4709, 0.0904, 0.9206], ["O", 0.3494, 0.3523, 0.5921], ["O", 0.8823, 0.1276, 0.6569], ["La", 0.555, 0.9259, 0.9303], ["La", 0.4227, 0.6037, 0.8147], ["La", 0.0043, 0.0724, 0.6931], ["O", 0.6701, 0.3129, 0.9631], ["La", 0.9308, 0.2032, 0.9504], ["O", 0.981, 0.4582, 0.9604], ["La", 0.3275, 0.8886, 0.8118], ["O", 0.3052, 0.3465, 0.8078], ["O", 0.9836, 0.243, 0.7127], ["La", 0.3296, 0.7254, 0.8726], ["N", 0.5286, 0.1812, 0.5954], ["La", 0.39, 0.7345, 0.7505], ["N", 0.8057, 0.3916, 0.8941], ["O", 0.7922, 0.1111, 0.7792], ["La", 0.0567, 0.8719, 0.8542], ["O", 0.148, 0.1069, 0.6553], ["O", 0.2311, 0.6456, 0.8244], ["La", 0.1079, 0.9115, 0.7628], ["La", 0.3822, 0.1663, 0.7028], ["La", 0.068, 0.1585, 0.8156], ["N", 0.524, 0.5991, 0.7687], ["La", 0.7147, 0.0729, 0.824], ["O", 0.0082, 0.6482, 0.7712], ["La", 0.5002, 0.3008, 0.8107], ["O", 0.8679, 0.1997, 0.602], ["N", 0.7395, 0.539, 0.7125], ["O", 0.7282, 0.4328, 0.8018], ["O", 0.3334, 0.9092, 0.7634], ["La", 0.702, 0.8264, 0.8725], ["O", 0.9192, 0.6196, 0.8459], ["La", 0.701, 0.1394, 0.633], ["La", 0.1688, 0.4623, 0.6986], ["La", 0.3946, 0.4064, 0.8862], ["O", 0.9349, 0.2906, 0.8318], ["La", 0.0724, 0.2347, 0.6288], ["O", 0.9791, 0.0221, 0.961], ["Mg", 0.011, 0.5218, 0.7442], ["N", 0.6804, 0.0169, 0.9745], ["O", 0.9297, 0.1563, 0.9075], ["O", 0.0253, 0.5701, 0.7047], ["La", 0.732, 0.8691, 0.7726], ["O", 0.5307, 0.3383, 0.674], ["N", 0.6094, 0.9105, 0.7392], ["O", 0.4112, 0.6869, 0.6964], ["O", 0.8333, 0.3413, 0.7455], ["N", 0.5791, 0.1241, 0.7048], ["Mg", 0.2912, 0.2928, 0.9445], ["O", 0.7936, 0.8453, 0.6859], ["La", 0.3877, 0.6603, 0.6409], ["O", 0.4717, 0.2669, 0.7572], ["La", 0.9474, 0.7402, 0.7017], ["O", 0.1445, 0.8242, 0.6062], ["La", 0.2113, 0.5924, 0.942], ["O", 0.1659, 0.7933, 0.9607], ["N", 0.7876, 0.6099, 0.6077], ["La", 0.9739, 0.6025, 0.6278], ["Mg", 0.5864, 0.6314, 0.9446], ["O", 0.3246, 0.794, 0.9171], ["N", 0.2785, 0.9133, 0.8621], ["O", 0.6766, 0.8062, 0.9212], ["La", 0.9693, 0.5172, 0.8111], ["La", 0.721, 0.5417, 0.7597], ["O", 0.196, 0.4988, 0.8976], ["La", 0.9707, 0.343, 0.8789], ["N", 0.4921, 0.434, 0.9291], ["La", 0.8134, 0.5012, 0.9365], ["O", 0.5143, 0.8416, 0.7996], ["Mg", 0.9439, 0.2301, 0.7522], ["N", 0.5877, 0.9533, 0.8741], ["O", 0.7865, 0.3846, 0.6453], ["N", 0.5608, 0.5973, 0.6465], ["O", 0.8146, 0.9345, 0.8266], ["La", 0.3073, 0.3565, 0.7577], ["O", 0.3218, 0.353, 0.7097], ["La", 0.2229, 0.9578, 0.9275], ["La", 0.576, 0.4043, 0.6291], ["Mg", 0.7494, 0.4704, 0.8636], ["O", 0.2708, 0.6119, 0.6016], ["O", 0.1698, 0.3474, 0.9625]]}, "structure_after_r2scan": {"lattice_angstrom": [[9.567, 5.524, 0.0], [-9.567, 5.524, 0.0], [0.0, 0.0, 49.521]], "sites_fractional": [["Ga", 0.0093, 0.4994, 0.5612], ["Ga", 0.1586, 0.834, 0.5699], ["Ga", 0.9984, 0.9954, 0.5686], ["Ga", 0.1954, 0.3449, 0.5657], ["Ga", 0.3195, 0.6589, 0.5668], ["Ga", 0.3568, 0.185, 0.5707], ["Ga", 0.4901, 0.4907, 0.5647], ["Ga", 0.6612, 0.835, 0.5603], ["Ga", 0.4998, 0.0266, 0.5687], ["Ga", 0.6583, 0.3179, 0.5676], ["Ga", 0.8224, 0.6571, 0.5711], ["Ga", 0.8414, 0.1726, 0.5655], ["N", 0.1646, 0.6747, 0.5527], ["N", 0.3241, 1.0, 0.5549], ["N", 0.1692, 0.1635, 0.5554], ["N", 0.3412, 0.5115, 0.5505], ["N", 0.4922, 0.8394, 0.5577], ["N", 0.5104, 0.3404, 0.5512], ["N", 0.6601, 0.6653, 0.5545], ["N", 0.8336, 1.0, 0.5539], ["N", 0.6753, 0.1654, 0.5516], ["N", 0.8337, 0.4912, 0.5557], ["N", 0.9891, 0.8252, 0.5551], ["N", 0.016, 0.3353, 0.5535], ["Ga", 0.1671, 0.6698, 0.5136], ["Ga", 0.3307, 0.0, 0.5155], ["Ga", 0.1677, 0.1654, 0.5155], ["Ga", 0.3341, 0.5009, 0.5126], ["Ga", 0.4966, 0.8348, 0.5148], ["Ga", 0.5003, 0.3328, 0.5133], ["Ga", 0.6662, 0.6645, 0.5142], ["Ga", 0.8358, 0.0016, 0.5139], ["Ga", 0.6672, 0.1667, 0.5135], ["Ga", 0.8314, 0.4984, 0.5151], ["Ga", 0.9988, 0.8319, 0.5157], ["Ga", 0.0025, 0.3328, 0.5137], ["N", 0.0, 0.5, 0.5012], ["N", 0.1667, 0.8333, 0.5012], ["N", 0.0, 0.0, 0.5012], ["N", 0.1667, 0.3333, 0.5012], ["N", 0.3333, 0.6667, 0.5012], ["N", 0.3333, 0.1667, 0.5012], ["N", 0.5, 0.5, 0.5012], ["N", 0.6667, 0.8333, 0.5012], ["N", 0.5, 0.0, 0.5012], ["N", 0.6667, 0.3333, 0.5012], ["N", 0.8333, 0.6667, 0.5012], ["N", 0.8333, 0.1667, 0.5012], ["Ga", 0.0, 0.5, 0.4617], ["Ga", 0.1667, 0.8333, 0.4617], ["Ga", 0.0, 0.0, 0.4617], ["Ga", 0.1667, 0.3333, 0.4617], ["Ga", 0.3333, 0.6667, 0.4617], ["Ga", 0.3333, 0.1667, 0.4617], ["Ga", 0.5, 0.5, 0.4617], ["Ga", 0.6667, 0.8333, 0.4617], ["Ga", 0.5, 0.0, 0.4617], ["Ga", 0.6667, 0.3333, 0.4617], ["Ga", 0.8333, 0.6667, 0.4617], ["Ga", 0.8333, 0.1667, 0.4617], ["N", 0.1667, 0.6667, 0.4488], ["N", 0.3333, 1.0, 0.4488], ["N", 0.1667, 0.1667, 0.4488], ["N", 0.3333, 0.5, 0.4488], ["N", 0.5, 0.8333, 0.4488], ["N", 0.5, 0.3333, 0.4488], ["N", 0.6667, 0.6667, 0.4488], ["N", 0.8333, 1.0, 0.4488], ["N", 0.6667, 0.1667, 0.4488], ["N", 0.8333, 0.5, 0.4488], ["N", 0.0, 0.8333, 0.4488], ["N", 1.0, 0.3333, 0.4488], ["Ga", 0.1667, 0.6667, 0.4092], ["Ga", 0.3333, 1.0, 0.4092], ["Ga", 0.1667, 0.1667, 0.4092], ["Ga", 0.3333, 0.5, 0.4092], ["Ga", 0.5, 0.8333, 0.4092], ["Ga", 0.5, 0.3333, 0.4092], ["Ga", 0.6667, 0.6667, 0.4092], ["Ga", 0.8333, 1.0, 0.4092], ["Ga", 0.6667, 0.1667, 0.4092], ["Ga", 0.8333, 0.5, 0.4092], ["Ga", 0.0, 0.8333, 0.4092], ["Ga", 1.0, 0.3333, 0.4092], ["N", 0.0, 0.5, 0.3963], ["N", 0.1667, 0.8333, 0.3963], ["N", 0.0, 0.0, 0.3963], ["N", 0.1667, 0.3333, 0.3963], ["N", 0.3333, 0.6667, 0.3963], ["N", 0.3333, 0.1667, 0.3963], ["N", 0.5, 0.5, 0.3963], ["N", 0.6667, 0.8333, 0.3963], ["N", 0.5, 0.0, 0.3963], ["N", 0.6667, 0.3333, 0.3963], ["N", 0.8333, 0.6667, 0.3963], ["N", 0.8333, 0.1667, 0.3963], ["Ga", 0.0, 0.5, 0.3568], ["Ga", 0.1667, 0.8333, 0.3568], ["Ga", 0.0, 0.0, 0.3568], ["Ga", 0.1667, 0.3333, 0.3568], ["Ga", 0.3333, 0.6667, 0.3568], ["Ga", 0.3333, 0.1667, 0.3568], ["Ga", 0.5, 0.5, 0.3568], ["Ga", 0.6667, 0.8333, 0.3568], ["Ga", 0.5, 0.0, 0.3568], ["Ga", 0.6667, 0.3333, 0.3568], ["Ga", 0.8333, 0.6667, 0.3568], ["Ga", 0.8333, 0.1667, 0.3568], ["N", 0.1667, 0.6667, 0.3439], ["N", 0.3333, 1.0, 0.3439], ["N", 0.1667, 0.1667, 0.3439], ["N", 0.3333, 0.5, 0.3439], ["N", 0.5, 0.8333, 0.3439], ["N", 0.5, 0.3333, 0.3439], ["N", 0.6667, 0.6667, 0.3439], ["N", 0.8333, 1.0, 0.3439], ["N", 0.6667, 0.1667, 0.3439], ["N", 0.8333, 0.5, 0.3439], ["N", 0.0, 0.8333, 0.3439], ["N", 1.0, 0.3333, 0.3439], ["H", 0.3333, 1.0, 0.3233], ["H", 0.1667, 0.1667, 0.3233], ["H", 0.3333, 0.5, 0.3233], ["H", 0.5, 0.8333, 0.3233], ["H", 0.6667, 0.6667, 0.3233], ["H", 0.6667, 0.1667, 0.3233], ["H", 0.8333, 0.5, 0.3233], ["H", 0.0, 0.8333, 0.3233], ["H", 1.0, 0.3333, 0.3233], ["Ga", 0.9955, 0.4946, 0.9991], ["Ga", 0.1656, 0.8248, 0.9968], ["Ga", 0.9997, 0.0028, 0.998], ["Ga", 0.1659, 0.3322, 0.0005], ["Ga", 0.3527, 0.6708, 0.001], ["Ga", 0.3324, 0.1617, 0.9988], ["Ga", 0.5018, 0.5027, 0.0047], ["Ga", 0.6673, 0.8532, 0.9981], ["Ga", 0.5193, 0.0052, 0.9996], ["Ga", 0.6704, 0.3384, 0.9998], ["Ga", 0.8275, 0.6789, 0.996], ["Ga", 0.8078, 0.1442, 0.005], ["N", 0.1716, 0.6592, 0.0109], ["N", 0.3383, 0.9954, 0.0101], ["N", 0.1686, 0.1663, 0.0123], ["N", 0.3317, 0.496, 0.014], ["N", 0.5015, 0.837, 0.0154], ["N", 0.4995, 0.3335, 0.0123], ["N", 0.6623, 0.6759, 0.0127], ["N", 0.8384, 0.9956, 0.0155], ["N", 0.6622, 0.1761, 0.0163], ["N", 0.8357, 0.5101, 0.0115], ["N", 0.0037, 0.8361, 0.0109], ["N", 0.9898, 0.3223, 0.0119], ["Ga", 0.1675, 0.6662, 0.0512], ["Ga", 0.3342, 0.9984, 0.0508], ["Ga", 0.1661, 0.1655, 0.0518], ["Ga", 0.3325, 0.4996, 0.0533], ["Ga", 0.5009, 0.8341, 0.0534], ["Ga", 0.4998, 0.332, 0.0524], ["Ga", 0.6681, 0.6699, 0.0522], ["Ga", 0.8343, 0.998, 0.0536], ["Ga", 0.6651, 0.1677, 0.0542], ["Ga", 0.8339, 0.5024, 0.0513], ["Ga", 0.0004, 0.8339, 0.0508], ["Ga", 0.9986, 0.3323, 0.052], ["N", 0.0, 0.5, 0.0654], ["N", 0.1667, 0.8333, 0.0654], ["N", 0.0, 0.0, 0.0654], ["N", 0.1667, 0.3333, 0.0654], ["N", 0.3333, 0.6667, 0.0654], ["N", 0.3333, 0.1667, 0.0654], ["N", 0.5, 0.5, 0.0654], ["N", 0.6667, 0.8333, 0.0654], ["N", 0.5, 0.0, 0.0654], ["N", 0.6667, 0.3333, 0.0654], ["N", 0.8333, 0.6667, 0.0654], ["N", 0.8333, 0.1667, 0.0654], ["Ga", 0.0, 0.5, 0.1049], ["Ga", 0.1667, 0.8333, 0.1049], ["Ga", 0.0, 0.0, 0.1049], ["Ga", 0.1667, 0.3333, 0.1049], ["Ga", 0.3333, 0.6667, 0.1049], ["Ga", 0.3333, 0.1667, 0.1049], ["Ga", 0.5, 0.5, 0.1049], ["Ga", 0.6667, 0.8333, 0.1049], ["Ga", 0.5, 0.0, 0.1049], ["Ga", 0.6667, 0.3333, 0.1049], ["Ga", 0.8333, 0.6667, 0.1049], ["Ga", 0.8333, 0.1667, 0.1049], ["N", 0.1667, 0.6667, 0.1178], ["N", 0.3333, 1.0, 0.1178], ["N", 0.1667, 0.1667, 0.1178], ["N", 0.3333, 0.5, 0.1178], ["N", 0.5, 0.8333, 0.1178], ["N", 0.5, 0.3333, 0.1178], ["N", 0.6667, 0.6667, 0.1178], ["N", 0.8333, 1.0, 0.1178], ["N", 0.6667, 0.1667, 0.1178], ["N", 0.8333, 0.5, 0.1178], ["N", 0.0, 0.8333, 0.1178], ["N", 1.0, 0.3333, 0.1178], ["Ga", 0.1667, 0.6667, 0.1573], ["Ga", 0.3333, 1.0, 0.1573], ["Ga", 0.1667, 0.1667, 0.1573], ["Ga", 0.3333, 0.5, 0.1573], ["Ga", 0.5, 0.8333, 0.1573], ["Ga", 0.5, 0.3333, 0.1573], ["Ga", 0.6667, 0.6667, 0.1573], ["Ga", 0.8333, 1.0, 0.1573], ["Ga", 0.6667, 0.1667, 0.1573], ["Ga", 0.8333, 0.5, 0.1573], ["Ga", 0.0, 0.8333, 0.1573], ["Ga", 1.0, 0.3333, 0.1573], ["N", 0.0, 0.5, 0.1703], ["N", 0.1667, 0.8333, 0.1703], ["N", 0.0, 0.0, 0.1703], ["N", 0.1667, 0.3333, 0.1703], ["N", 0.3333, 0.6667, 0.1703], ["N", 0.3333, 0.1667, 0.1703], ["N", 0.5, 0.5, 0.1703], ["N", 0.6667, 0.8333, 0.1703], ["N", 0.5, 0.0, 0.1703], ["N", 0.6667, 0.3333, 0.1703], ["N", 0.8333, 0.6667, 0.1703], ["N", 0.8333, 0.1667, 0.1703], ["Ga", 0.0, 0.5, 0.2098], ["Ga", 0.1667, 0.8333, 0.2098], ["Ga", 0.0, 0.0, 0.2098], ["Ga", 0.1667, 0.3333, 0.2098], ["Ga", 0.3333, 0.6667, 0.2098], ["Ga", 0.3333, 0.1667, 0.2098], ["Ga", 0.5, 0.5, 0.2098], ["Ga", 0.6667, 0.8333, 0.2098], ["Ga", 0.5, 0.0, 0.2098], ["Ga", 0.6667, 0.3333, 0.2098], ["Ga", 0.8333, 0.6667, 0.2098], ["Ga", 0.8333, 0.1667, 0.2098], ["N", 0.1667, 0.6667, 0.2227], ["N", 0.3333, 1.0, 0.2227], ["N", 0.1667, 0.1667, 0.2227], ["N", 0.3333, 0.5, 0.2227], ["N", 0.5, 0.8333, 0.2227], ["N", 0.5, 0.3333, 0.2227], ["N", 0.6667, 0.6667, 0.2227], ["N", 0.8333, 1.0, 0.2227], ["N", 0.6667, 0.1667, 0.2227], ["N", 0.8333, 0.5, 0.2227], ["N", 0.0, 0.8333, 0.2227], ["N", 1.0, 0.3333, 0.2227], ["H", 0.3333, 1.0, 0.2433], ["H", 0.1667, 0.1667, 0.2433], ["H", 0.3333, 0.5, 0.2433], ["H", 0.5, 0.8333, 0.2433], ["H", 0.6667, 0.6667, 0.2433], ["H", 0.6667, 0.1667, 0.2433], ["H", 0.8333, 0.5, 0.2433], ["H", 0.0, 0.8333, 0.2433], ["H", 1.0, 0.3333, 0.2433], ["La", 0.5502, 0.9113, 0.6928], ["O", 0.0273, 0.1387, 0.7661], ["O", 0.0992, 0.4519, 0.7491], ["O", 0.9835, 0.9937, 0.6054], ["O", 0.2292, 0.202, 0.9084], ["La", 0.4966, 0.5382, 0.6931], ["La", 0.4808, 0.1228, 0.8739], ["N", 0.7811, 0.6876, 0.96], ["O", 0.5332, 0.3642, 0.861], ["O", 0.1344, 0.4329, 0.6518], ["O", 0.3278, 0.1617, 0.9618], ["O", 0.4825, 0.1154, 0.8219], ["La", 0.5407, 0.1139, 0.7513], ["O", 0.089, 0.9715, 0.7151], ["O", 0.0098, 0.071, 0.859], ["Mg", 0.5088, 0.2689, 0.9416], ["La", 0.7133, 0.3475, 0.6957], ["O", 0.1042, 0.9622, 0.8104], ["O", 0.4316, 0.6806, 0.9661], ["O", 0.821, 0.7836, 0.7509], ["O", 0.995, 0.8979, 0.9069], ["O", 0.9424, 0.7711, 0.6537], ["Mg", 0.8619, 0.8642, 0.9372], ["Mg", 0.0809, 0.9318, 0.6307], ["N", 0.4688, 0.6413, 0.8581], ["La", 0.7383, 0.8099, 0.6389], ["O", 0.5582, 0.8895, 0.6377], ["Mg", 0.0387, 0.092, 0.8973], ["O", 0.4739, 0.1048, 0.9205], ["O", 0.3517, 0.3532, 0.5922], ["O", 0.8593, 0.0973, 0.6528], ["La", 0.5728, 0.9508, 0.9264], ["La", 0.3687, 0.596, 0.8143], ["La", 0.9522, 0.0627, 0.6942], ["O", 0.6743, 0.3259, 0.9631], ["La", 0.9294, 0.2167, 0.9508], ["O", 0.9849, 0.4657, 0.9615], ["La", 0.2924, 0.8964, 0.8117], ["O", 0.2618, 0.3402, 0.809], ["O", 0.9147, 0.2271, 0.7109], ["La", 0.3156, 0.7366, 0.8735], ["N", 0.5225, 0.179, 0.5951], ["La", 0.3308, 0.7252, 0.7523], ["N", 0.8164, 0.4137, 0.896], ["O", 0.7397, 0.1126, 0.7748], ["La", 0.0332, 0.8661, 0.8581], ["O", 0.1416, 0.0972, 0.6558], ["O", 0.1905, 0.6548, 0.8267], ["La", 0.0569, 0.9083, 0.7629], ["La", 0.3123, 0.1458, 0.6927], ["La", 0.0299, 0.1405, 0.8152], ["N", 0.4594, 0.5902, 0.7675], ["La", 0.6907, 0.1022, 0.8198], ["O", 0.9707, 0.6459, 0.7693], ["La", 0.4711, 0.3151, 0.8131], ["O", 0.8598, 0.2075, 0.6016], ["N", 0.6886, 0.5342, 0.7115], ["O", 0.6998, 0.4386, 0.8029], ["O", 0.2846, 0.9136, 0.7644], ["La", 0.6868, 0.8417, 0.8662], ["O", 0.8872, 0.6286, 0.847], ["La", 0.6825, 0.1376, 0.6317], ["La", 0.1198, 0.4524, 0.6977], ["La", 0.3911, 0.4285, 0.8875], ["O", 0.9083, 0.3023, 0.831], ["La", 0.0589, 0.2252, 0.6284], ["O", 0.9741, 0.0307, 0.9618], ["Mg", 0.9574, 0.511, 0.7427], ["N", 0.6787, 0.0183, 0.9744], ["O", 0.9109, 0.1585, 0.9088], ["O", 0.9781, 0.56, 0.7033], ["La", 0.6758, 0.8613, 0.7712], ["O", 0.4894, 0.3383, 0.6717], ["N", 0.5388, 0.8918, 0.7374], ["O", 0.3522, 0.6703, 0.6902], ["O", 0.7681, 0.346, 0.7439], ["N", 0.5133, 0.1084, 0.7023], ["Mg", 0.283, 0.293, 0.9436], ["O", 0.7473, 0.8381, 0.686], ["La", 0.3493, 0.65, 0.6385], ["O", 0.4474, 0.2841, 0.7643], ["La", 0.8988, 0.731, 0.7022], ["O", 0.1323, 0.8147, 0.6069], ["La", 0.2187, 0.6, 0.9426], ["O", 0.1534, 0.7896, 0.9603], ["N", 0.7636, 0.5996, 0.6064], ["La", 0.9395, 0.5918, 0.6302], ["Mg", 0.5837, 0.6422, 0.9445], ["O", 0.3369, 0.8036, 0.919], ["N", 0.2578, 0.9241, 0.8693], ["O", 0.6747, 0.811, 0.9188], ["La", 0.9379, 0.5272, 0.8114], ["La", 0.6783, 0.5261, 0.7593], ["O", 0.1876, 0.5042, 0.8988], ["La", 0.9611, 0.3461, 0.8785], ["N", 0.4835, 0.4424, 0.9306], ["La", 0.8277, 0.5221, 0.938], ["O", 0.4559, 0.8318, 0.7966], ["Mg", 0.9075, 0.2342, 0.7513], ["N", 0.5728, 0.9629, 0.8736], ["O", 0.753, 0.3745, 0.6454], ["N", 0.5248, 0.5985, 0.6448], ["O", 0.7645, 0.9426, 0.8197], ["La", 0.2676, 0.3464, 0.7578], ["O", 0.2679, 0.3355, 0.7085], ["La", 0.2243, 0.9599, 0.9263], ["La", 0.5478, 0.4063, 0.628], ["Mg", 0.736, 0.4789, 0.8669], ["O", 0.2259, 0.5578, 0.597], ["O", 0.1696, 0.3528, 0.9631]]}, "definitions": "The barrier for holes is the channel's valence edge less the insulator's, and that for electrons is the insulator's conduction edge less the channel's. By our own rule, the glass's valence edge passes over one filled level for every 20 anions, which in oxides usually puts it 0.2 to 0.7 eV under the highest, and with nitrogen can put it further. Its conduction edge passes over up to as many empty levels that are spread over fewer than ten atoms.", "run_times": ["r²SCAN and HSE06 on the channel's crystal (4 atoms): 11 s on 16 vCPUs (Intel Xeon).", "melt, quench and vibrations of the glass with PET-MAD, 6 runs (91 atoms): 867 to 961 s each on 4 vCPUs (Intel Xeon).", "r²SCAN relaxation of the glass in the DFT code, 6 runs (91 atoms): 264 to 582 s each on 16 vCPUs (Intel Xeon).", "levels of the glass in the DFT code, once with HSE06 and twice with dielectric-dependent PBE0, 6 runs (91 atoms): 442 to 531 s each on 16 vCPUs (Intel Xeon).", "melt and quench of the insulator on the channel with PET-MAD, 10 runs (278 atoms): 821 to 1,419 s each on 16 vCPUs (AMD EPYC, Intel Xeon).", "r²SCAN relaxation of the stack in the DFT code, 10 runs (368 atoms): 492 to 2,160 s each on 16 vCPUs (Intel Xeon)."]}